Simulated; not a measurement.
{"formula": "CaRh2Sn", "space_group": "Fm-3m", "property": "optical response and colour of a metal", "method": {"name": "r²SCAN", "program": "dft", "known_error": "In our tests on 21 metals, its reflectance near 633 nm missed the measured one by 4 percentage points in the median, but by 19 to 28 in copper, TiN and AuAl₂, and in an earlier test by 38 in VN."}, "notes": ["The spectrum is that of independent particles, without local fields or spin–orbit coupling. The free electrons' damping isn't calculated, but taken as 0.1 eV. The transitions between bands are smeared by 0.1 eV, and their lifetimes, which would smooth peaks and dips, are left out.", "A reflectance is a flat surface's at normal incidence, and the colour is that of its mirror reflection in daylight. They and ε are means over polarisations. The film is free-standing and has that mean ε, and the sunlight is AM1.5G. The sphere is far smaller than the wavelength, and a value for a range is a mean over photon energy. The dip is the lowest clear local minimum from 390 to 750 nm, and its place is only rough.", "The lowest plasmon is taken as the first energy at which ε₁ rises through zero with an ε₂ under 2, or under 5 if that zero is sharp. The strongest peak of energy loss can lie far higher. Over 8 eV ε₁ often grazes zero, so the plasmon can be many eV wide, and another zero could have counted. Its energy hasn't been tested against measurement."], "caution": "The crystal's structure or ground state is in some doubt; see the notes after the results.", "values": {"unscreened_plasma_energy_of_free_electrons_eV": 3.44, "lowest_plasmon_eV": 13.43, "interband_onset_eV": null, "reflectance_percent": {"450 nm": 52, "550 nm": 47, "633 nm": 40, "650 nm": 41}, "permittivity_at_633_nm": {"ε1": 4.0, "ε2": 12}, "dip_in_reflectance": {"wavelength_nm": 630, "reflectance_percent": 40}, "interband_ε2": {"0.5 eV": 41, "0.75 eV": 40, "1 eV": 38, "1.25 eV": 32, "1.5 eV": 24, "2 eV": 12, "3 eV": 14, "5 eV": 5.8}, "colour_CIELAB": {"L*": 74, "a*": -3, "b*": -6, "C*": 7}, "sunlight_absorbed_by_an_opaque_piece_percent": 45, "daylight_through_a_10_nm_film_percent": 28, "absorption_of_a_small_sphere_in_water_um2_per_um3": {"400 to 700 nm": 15, "700 to 1350 nm": 6.0}, "mean_interband_ε2_from_800_to_2500_nm": 35}, "structure": {"cell": {"a": 6.537}, "sites": [["Ca", "4a", 0, 0, 0], ["Rh", "8c", 0.25, 0.25, 0.25], ["Sn", "4b", 0.5, 0.5, 0.5]], "relaxed_in": "r²SCAN", "starting_structure": "a calculated one from the Open Quantum Materials Database"}, "ground_state": {"method": "r²SCAN", "program": "dft", "energy_above_hull_meV_per_atom": 30, "magnetic_order": "none"}, "notes_on_the_results": {"notes": ["The mean ε₁ first rises through zero at 0.57 eV, but with an ε₂ of 47 that is too damped to count as a plasmon. The lowest zero that is sharp, or has little loss, is the plasmon at 13.43 eV.", "Up to 8 eV, the mean ε₂ of the transitions between bands has local peaks of 41 at 0.6 eV, 18 at 2.5 eV and 8.5 at 7.5 eV. It is already over 1 at 0.3 eV, the lowest energy that is looked at, so no onset is given. A clear window, in which it stays under 1 just above the plasmon, is looked for only where the plasmon lies under 5 eV.", "Between 0.5 and 5 eV, a small sphere of it in water absorbs with its most prominent peak at 4.06 eV, where its cross-section for each volume is 87 μm² per μm³ and ε is −2.2 + 4.6i. The sphere's plasmon needs ε₁ near −3.5 and a small ε₂.", "The remaining notes are on the crystal's structure and ground state.", "Another structure of this formula, one built by analogy with a form of CaRh₂Si, in space group P6_3/mmc, lies 22 meV per atom below the crystal."]}, "run_times": {"this_property": ["r²SCAN single point with independent-particle optics (4 atoms, 1,024 k-points, 37 empty bands): 1.9 min on 4 vCPUs (AMD EPYC)."]}}